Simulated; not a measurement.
{"film": "amorphous SiOₓ with x = 1.5", "gas": "Ar", "method": "Plane-wave PAW DFT in VASP 6.6.1, at Γ, in fixed periodic cells with one neutral molecule or atom of the gas. The learned potential PET-MAD-S 1.6, with D3, proposed the sites and paths, and chose the optimiser's steps. Any structure here was then relaxed on r²SCAN+rVV10's own forces, with a cutoff of 400 eV and VASP's standard PAW datasets for most non-metals. Those settings also gave the vibrations, and leave multiple bonds such as N₂'s about 1% too long. Energies are single points at those structures, with more accurate datasets and a cutoff of 600 eV, in r²SCAN+rVV10, rev-vdW-DF2, PBE0-D3(BJ) and r²SCAN. The last lacks long-range dispersion, and any of them may prefer another site or path than the first's. Spin is assumed to be absent. Energies have no zero-point or thermal term, unless they say so.", "cells": "The film is modelled by 5 periodic cells, with no surface, which were chosen from 12 for a low energy and a wide gap. Each was built from chosen groups, with no dangling bond, by Wooten, Winer and Weaire's bond switching on our own rough springs, at a chosen 2.2 g/cm³, so its chemistry is assumed, and a deposited film has more defects. The learned potential PET-MAD-S 1.6 then relaxed each, with or without a brief anneal, and kept whichever of 60 or more local disturbances lowered it, and r²SCAN+rVV10 relaxed it to zero stress. This case tried 5 of them, with their atoms relaxed again in VASP.", "check_against_measurements": "This case has no verdict of its own. r²SCAN+rVV10's medians, with zero-point energy, were compared with measurements by marks that were set beforehand. Plain, melt-quenched amorphous SiO₂ passes, against silica glass. For He, Ne, H₂, O₂, Ar and N₂ the barriers to diffusion are off by 0.11 eV (14%) on average, and the permeabilities, at 200 to 1,000 °C, by a factor of 5. With Kr too, the permeabilities' activation energies are off by 0.16 eV (19%). Ar's barriers are too high, and O₂'s and N₂'s too low. SiO₂ of ordinary density that was built by bond switching is too open: its permeabilities are about 30 times too high, and their activation energies just miss their mark of 25%. A looser set of four barriers to diffusion, whose real films may differ from these cells, is off by 44%, and misses its mark of 35%. He's in amorphous ZrSiO₄ is within 1%, and water's is too low by under 10% in SiO₂ and by about a quarter in porous SiCOH, but H₂'s in hydrogenated carbon is six times too high. Against membranes that probably have pores or defects, with no mark, the activation energies of He and H₂ in SiC:H are six to eight times too high, and in the most methylated SiCOH, He's is about 20% too high and CO₂'s a third of the measured one. So a deposited film may pass a gas far more easily than these cells do.", "known_errors": "These are of the barrier to permeation in r²SCAN+rVV10, with percentages of the values' mean size. A case's cells scatter by 0.42 eV (37%) on average, as a standard deviation, so a median of five is itself rough. In cells of 22 films, nearly all of light elements, eight k-points or single points in a second code (our DFT code) each moved it by under 0.01 eV (under 1%) on average. Relaxing at the final settings moved it by 0.02 eV (1%), mostly through one cell that fell by a fifth. In the learned potential, eight copies of the cell with one molecule lowered it by 0.04 eV (3%) on average, and by up to 0.12 eV, in the 20 that converged. A harder search from another seed gave the same value, to 0.03 eV, in 24 of 28 cells, a lower one in two, a higher one in one, and no path in one. ", "film_alone": {"atoms_in_a_cell": {"Si": 44, "O": 66}, "density_g_per_cm3": 2.21, "median_gap_at_Γ_eV": {"r²SCAN+rVV10": 3.02, "rev-vdW-DF2": 2.71, "PBE0-D3(BJ)": 4.58, "r²SCAN": 3.06}}, "definitions": "A cell's path is the lowest that was found on which the gas can go on without end, in any one direction, through the periodic film. A window is a narrow place between two voids, and a top is a maximum of the energy along a path. The barrier to permeation is the highest top's energy minus the free gas's, and is negative where the whole path lies below that. The barrier to diffusion is that top's energy minus the cell's lowest site's, for a gas that has come to equilibrium among the sites. The gas has to stay whole, with no new covalent bond, though it may bind to a metal's ion, and H₂O, NH₃, HF and H₂ to any cation. Nothing here includes pinholes, cracks, grain boundaries, pores wider than a cell or transport after a reaction, any of which can carry far more in a real film. The potential searched the windows, dropping any hop in which the gas reacts, and it alone shows that a path joins up. DFT converged those of its tops that could be the highest, and their rivals, and then relaxed to both sides of the highest. A ring is a loop of the film's bonds at that top. The gas is followed in straight lines from the top to the minima on both sides, and may cross the smallest ring well before or after the top, which counts only if that ring is still whole. A larger ring is also named if one was found around the gas at the top. A top's lowest vibration is taken for the one along the path, and is left out. The gas's vibrations are harmonic, with the film held. One whose force constant is negative or under 0.05 eV/Å² is listed as soft, and is raised to that wherever it's used. The film's strain energy is that of its atoms as they stand, with the gas taken away, minus the relaxed film's. Two of the film's atoms count as bonded up to 0.33 Å beyond their covalent radii's sum, but not a metal to a metal, Si or Ge, nor two cations that only share an edge. A bond is listed as broken or made only if their distance also changes by more than 0.5 Å.", "cells_with_a_value": 5, "median_barrier_to_permeation_eV": {"r²SCAN+rVV10": 1.26, "rev-vdW-DF2": 1.31, "PBE0-D3(BJ)": 1.4, "r²SCAN": 1.51}, "methods_with_dispersion_agree_on_that": {"on_the_sign": true, "spread_eV": 0.14, "as_a_percent_of_r²SCAN+rVV10's": 11}, "median_barrier_to_diffusion_eV": {"r²SCAN+rVV10": 1.52, "rev-vdW-DF2": 1.5, "PBE0-D3(BJ)": 1.58, "r²SCAN": 1.55}, "r²SCAN+rVV10's_medians_with_the_gas's_zero-point_energy_eV": {"permeation": 1.29, "diffusion": 1.53}, "rough_permeability": {"about": "By transition-state theory at each cell's highest top alone: (kT/h) × (q_top/q_gas) × exp(−E/kT) × L²/(3V) ÷ RT. E is the barrier to permeation with no zero-point energy, L the path's repeat and V the cell's volume. q_top is the partition function of the gas's vibrations there, less the lowest, and q_gas the free ideal gas's in a unit volume, both from the bottoms of their wells. Every method takes r²SCAN+rVV10's vibrations. For a dilute gas, the flux through a film is this times the difference in pressure, divided by the thickness. It leaves out other paths and tops, tunnelling, the film's own motion and any change in the film on heating. It's therefore uncertain by a power of ten at best, and by many where the barrier is high, the film is cold or the cells differ.", "median_log10_of_mol_per_m_s_Pa": {"25 °C": {"r²SCAN+rVV10": -35.9, "rev-vdW-DF2": -36.8, "PBE0-D3(BJ)": -38.2, "r²SCAN": -40.2}, "200 °C": {"r²SCAN+rVV10": -27.9, "rev-vdW-DF2": -28.5, "PBE0-D3(BJ)": -29.4, "r²SCAN": -30.6}, "400 °C": {"r²SCAN+rVV10": -23.9, "rev-vdW-DF2": -24.2, "PBE0-D3(BJ)": -24.9, "r²SCAN": -25.7}, "900 °C": {"r²SCAN+rVV10": -19.7, "rev-vdW-DF2": -19.9, "PBE0-D3(BJ)": -20.3, "r²SCAN": -20.8}}, "r²SCAN+rVV10's_in_each_cell": {"25 °C": [-41.9, -35.9, -33.9, -50.2, -19.0], "200 °C": [-31.7, -27.9, -26.6, -36.9, -17.2], "400 °C": [-26.5, -23.9, -22.9, -30.1, -16.2], "900 °C": [-21.2, -19.7, -19.1, -23.2, -15.2]}}, "by_cell": {"cell 1": {"search": "The potential tried 73 windows and relaxed 23 hops among 14 sites, in 13,898 force calls. The path repeats after 12.0 Å. DFT was run at 1 of its 3 tops, and at 1 of rival paths.", "highest_top": {"energy_above_the_free_gas_eV": {"r²SCAN+rVV10": 1.62, "rev-vdW-DF2": 1.7, "PBE0-D3(BJ)": 1.72, "r²SCAN": 1.86}, "r²SCAN+rVV10": {"it_is": "a converged saddle", "zero-point_energy_above_the_free_gas's_eV": 0.03, "gas's_wavenumbers_per_cm": [170, 280], "nearest_contacts_Å": "Ar···O 2.54, Ar···O 2.62, Ar···O 2.82, Ar···Si 2.88, Ar···O 2.89, Ar···O 2.97", "gas's_Bader_charge": -0.02, "from_its_centre_to_the_untouched_film's_nearest_atom_Å": 1.96, "film's_largest_move_Å": "O 0.64", "film's_strain_energy_eV": 0.79, "film's_bonds_changed": "none", "film's_atoms_within_4_Å_of_that_centre": "O 0.78 -2.28 0.79; O 0.84 2.45 -0.36; O -2.82 -0.18 -0.11; Si -0.24 2.39 -1.58; O -1.72 2.11 -0.96; O 0.18 1.26 -2.69; Si -0.74 -2.82 0.85; Si 2.27 2.08 0.27; Si -2.60 -1.40 0.92; O 2.13 1.49 1.78; O 3.09 0.98 -0.58; Si -2.99 1.10 -1.08; Si 2.40 -2.32 0.60; Si 3.36 -0.61 -0.66; O 2.60 -1.11 -2.03; O -2.55 -0.89 2.49"}}, "barrier_to_diffusion_eV": {"r²SCAN+rVV10": 1.88, "rev-vdW-DF2": 1.93, "PBE0-D3(BJ)": 1.93, "r²SCAN": 1.91}, "the_step_across_that_top_in_r²SCAN+rVV10": {"gas's_move_Å": 5.1, "film's_largest_move_Å": 0.2, "smallest_ring_found_that_the_gas_passes_through": "Si₇O₅", "top_above_the_minima_on_its_two_sides,_at_the_relaxations'_settings_eV": [1.67, 1.67]}}, "cell 2": {"search": "The potential tried 73 windows and relaxed 21 hops among 15 sites, in 11,837 force calls. The path repeats after 11.9 Å. DFT was run at 2 of its 4 tops, and at 3 of rival paths.", "highest_top": {"energy_above_the_free_gas_eV": {"r²SCAN+rVV10": 1.26, "rev-vdW-DF2": 1.31, "PBE0-D3(BJ)": 1.4, "r²SCAN": 1.51}, "r²SCAN+rVV10": {"it_is": "the highest of a few structures that were relaxed across the path, as no saddle converged near the proposed one", "zero-point_energy_above_the_free_gas's_eV": 0.03, "gas's_wavenumbers_per_cm": [180, 260], "nearest_contacts_Å": "Ar···O 2.66, Ar···O 2.67, Ar···O 2.79, Ar···O 2.79, Ar···O 2.80, Ar···Si 2.86", "gas's_Bader_charge": -0.02, "from_its_centre_to_the_untouched_film's_nearest_atom_Å": 2.28, "film's_largest_move_Å": "O 0.43", "film's_strain_energy_eV": 0.53, "film's_bonds_changed": "none", "film's_atoms_within_4_Å_of_that_centre": "O -2.07 0.92 1.38; O -1.95 -1.70 0.68; O 2.62 0.85 -0.42; O 2.01 -1.73 -0.86; O 0.78 2.68 0.22; Si 2.39 -0.31 -1.54; O 1.30 0.17 -2.62; O -0.96 1.53 -2.50; Si -0.83 -2.91 0.84; Si 2.28 2.13 0.49; Si -2.75 -0.53 1.50; Si -2.50 2.17 0.37; Si 1.29 -3.10 -0.37; O 1.39 -1.60 2.89; Si -2.50 1.69 -1.98; Si -0.59 3.57 0.29; O 2.46 1.73 2.04; Si 0.32 1.18 -3.43; Si 0.08 -2.64 2.97; O -3.21 0.25 -2.34"}}, "barrier_to_diffusion_eV": {"r²SCAN+rVV10": 1.52, "rev-vdW-DF2": 1.5, "PBE0-D3(BJ)": 1.58, "r²SCAN": 1.55}, "the_step_across_that_top_in_r²SCAN+rVV10": {"gas's_move_Å": 6.6, "film's_largest_move_Å": 0.3, "smallest_ring_found_that_the_gas_passes_through": "Si₇O₅", "top_above_the_minima_on_its_two_sides,_at_the_relaxations'_settings_eV": [1.37, 1.08]}}, "cell 3": {"search": "The potential tried 71 windows and relaxed 9 hops among 15 sites, in 7,190 force calls. The path repeats after 12.2 Å. DFT was run at 2 of its 3 tops, and at 0 of rival paths.", "highest_top": {"energy_above_the_free_gas_eV": {"r²SCAN+rVV10": 1.14, "rev-vdW-DF2": 1.23, "PBE0-D3(BJ)": 1.24, "r²SCAN": 1.38}, "r²SCAN+rVV10": {"it_is": "a converged saddle", "zero-point_energy_above_the_free_gas's_eV": 0.03, "gas's_wavenumbers_per_cm": [170, 250], "nearest_contacts_Å": "Ar···O 2.58, Ar···O 2.67, Ar···O 2.80, Ar···O 2.86, Ar···O 2.89, Ar···Si 3.00", "gas's_Bader_charge": -0.01, "from_its_centre_to_the_untouched_film's_nearest_atom_Å": 2.11, "film's_largest_move_Å": "O 0.55", "film's_strain_energy_eV": 0.56, "film's_bonds_changed": "none", "film's_atoms_within_4_Å_of_that_centre": "O -0.18 2.26 1.24; O 0.79 -1.94 -1.66; O 1.33 0.58 -2.40; O -1.35 -0.85 2.37; O -0.68 -2.77 0.51; Si -1.81 2.05 1.23; Si -0.38 -2.90 -1.09; Si 1.72 -1.00 -2.57; Si -0.81 -2.38 2.11; O -0.17 2.76 -1.77; O -2.55 2.08 -0.22; Si -2.63 0.14 2.26; Si 0.89 2.10 -2.86; O -1.73 -2.59 -1.96; O 0.67 -2.42 2.76; O 2.55 -0.56 2.79; Si 0.77 3.58 1.12"}}, "barrier_to_diffusion_eV": {"r²SCAN+rVV10": 1.4, "rev-vdW-DF2": 1.42, "PBE0-D3(BJ)": 1.45, "r²SCAN": 1.42}, "the_step_across_that_top_in_r²SCAN+rVV10": {"gas's_move_Å": 4.4, "film's_largest_move_Å": 0.2, "smallest_ring_found_that_the_gas_passes_through": "Si₈O₇", "top_above_the_minima_on_its_two_sides,_at_the_relaxations'_settings_eV": [0.88, 1.02]}}, "cell 4": {"search": "The potential tried 72 windows and relaxed 14 hops among 14 sites, in 11,097 force calls. The path repeats after 16.6 Å. DFT was run at 1 of its 4 tops, and at 1 of rival paths.", "highest_top": {"energy_above_the_free_gas_eV": {"r²SCAN+rVV10": 2.11, "rev-vdW-DF2": 2.13, "PBE0-D3(BJ)": 2.19, "r²SCAN": 2.36}, "r²SCAN+rVV10": {"it_is": "a converged saddle", "zero-point_energy_above_the_free_gas's_eV": 0.03, "gas's_wavenumbers_per_cm": [220, 300], "nearest_contacts_Å": "Ar···O 2.48, Ar···O 2.57, Ar···O 2.62, Ar···O 2.71, Ar···O 2.78, Ar···Si 2.81", "gas's_Bader_charge": -0.01, "from_its_centre_to_the_untouched_film's_nearest_atom_Å": 1.95, "film's_largest_move_Å": "O 0.57", "film's_strain_energy_eV": 0.83, "film's_bonds_changed": "none", "film's_atoms_within_4_Å_of_that_centre": "O 1.47 0.32 -1.97; O 1.53 -0.64 1.96; O -1.28 -0.97 2.07; O -2.67 0.46 0.04; O -1.30 0.96 -2.26; Si 0.28 1.42 -2.41; Si -2.36 0.21 1.64; Si 0.19 -1.05 2.80; O -1.66 1.57 2.21; O 3.21 -0.49 -0.03; Si -2.73 1.04 -1.47; Si 3.02 0.30 -1.44; Si 3.09 -0.72 1.57; Si 0.66 3.39 -1.21; O -0.42 3.71 -0.02; O 2.16 3.24 -0.52; O 0.24 0.10 3.94"}}, "barrier_to_diffusion_eV": {"r²SCAN+rVV10": 2.42, "rev-vdW-DF2": 2.42, "PBE0-D3(BJ)": 2.46, "r²SCAN": 2.46}, "the_step_across_that_top_in_r²SCAN+rVV10": {"gas's_move_Å": 6.3, "film's_largest_move_Å": 0.1, "smallest_ring_found_that_the_gas_passes_through": "Si₆O₆", "top_above_the_minima_on_its_two_sides,_at_the_relaxations'_settings_eV": [2.43, 2.29]}}, "cell 5": {"search": "The potential tried 71 windows and relaxed 10 hops among 19 sites, in 5,695 force calls. The path repeats after 12.1 Å. DFT was run at 1 of its 5 tops, and at 0 of rival paths.", "highest_top": {"energy_above_the_free_gas_eV": {"r²SCAN+rVV10": 0.28, "rev-vdW-DF2": 0.38, "PBE0-D3(BJ)": 0.34, "r²SCAN": 0.49}, "r²SCAN+rVV10": {"it_is": "a converged saddle", "zero-point_energy_above_the_free_gas's_eV": 0.02, "gas's_wavenumbers_per_cm": [150, 160], "nearest_contacts_Å": "Ar···O 2.73, Ar···O 2.78, Ar···O 2.83, Ar···O 3.18, Ar···O 3.24, Ar···Si 3.42", "gas's_Bader_charge": 0.0, "from_its_centre_to_the_untouched_film's_nearest_atom_Å": 2.53, "film's_largest_move_Å": "O 0.22", "film's_strain_energy_eV": 0.16, "film's_bonds_changed": "none", "film's_atoms_within_4_Å_of_that_centre": "O -1.71 0.54 -2.06; O 2.66 0.70 -0.38; O -0.44 -1.66 2.25; O 0.44 0.81 3.04; O -2.81 -0.99 1.26; Si -1.89 -2.23 1.77; Si 2.96 0.09 -1.84; O -3.26 1.26 -0.04; Si 0.19 -0.74 3.43; O 2.08 2.31 1.67; O 1.94 0.79 -2.87; O 2.77 -1.51 -1.77; Si -2.89 1.55 -1.58; O -1.58 -3.28 0.55; Si 3.27 1.63 0.79; Si -1.89 -0.66 -3.16"}}, "barrier_to_diffusion_eV": {"r²SCAN+rVV10": 0.52, "rev-vdW-DF2": 0.58, "PBE0-D3(BJ)": 0.56, "r²SCAN": 0.55}, "the_step_across_that_top_in_r²SCAN+rVV10": {"gas's_move_Å": 5.1, "film's_largest_move_Å": 0.2, "smallest_ring_found_that_the_gas_passes_through": "Si₁₀O₉", "top_above_the_minima_on_its_two_sides,_at_the_relaxations'_settings_eV": [0.47, 0.24]}}}, "run_times": ["r²SCAN+rVV10 relaxation and vibrations of the free gas, in VASP (1 atoms): 98 s on 16 vCPUs (Intel Xeon).", "single points in r²SCAN+rVV10, then rev-vdW-DF2, then r²SCAN, then PBE0-D3(BJ), in VASP, 16 runs (1 to 111 atoms): 177 to 1,913 s each on 16 vCPUs (AMD EPYC, Intel Xeon).", "r²SCAN+rVV10 relaxation of the film alone, in VASP, 9 runs (110 atoms): 192 to 923 s each on 16 vCPUs (AMD EPYC, Intel Xeon).", "the search for sites and paths with the learned potential PET-MAD-S 1.6, 5 runs (111 atoms): 987 to 3,094 s each on 16 vCPUs (AMD EPYC, Intel Xeon).", "r²SCAN+rVV10 relaxation of the gas at a site, in VASP, 18 runs (111 atoms): 148 to 703 s each on 16 vCPUs (AMD EPYC, Intel Xeon).", "r²SCAN+rVV10 search for the saddle at a top, in VASP, 12 runs (111 atoms): 229 to 1,101 s each on 16 vCPUs (AMD EPYC, Intel Xeon).", "r²SCAN+rVV10 relaxations from both sides of the highest top, in VASP, 5 runs (111 atoms): 958 to 1,689 s each on 16 vCPUs (AMD EPYC).", "single points in r²SCAN+rVV10, in VASP, 10 runs (110 atoms): 220 to 520 s each on 16 vCPUs (AMD EPYC, Intel Xeon).", "r²SCAN+rVV10 vibrations of the gas in the held film, in VASP, 10 runs (111 atoms): 353 to 701 s each on 16 vCPUs (AMD EPYC, Intel Xeon)."]}